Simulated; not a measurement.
{"formula": "CsRb2GaAs2", "space_group": "Ibam", "property": "band gap", "method": {"name": "HSE06, without phonons or spin–orbit coupling, but for the values that name the coupling", "program": "dft", "known_error": "In our tests on 150 semiconductors to which it gave 1 to 4 eV, HSE06 missed the measured gap by 0.3 eV on average, and was up to about 1 eV too narrow in ionic ones."}, "notes": ["Coordinates of k are in the reciprocal axes of the conventional cell."], "structure": {"cell": {"a": 8.53, "b": 14.317, "c": 6.928}, "sites": [["Cs", "4a", 0, 0, 0.25], ["Rb", "8j", 0.1997, 0.3242, 0], ["Ga", "4b", 0.5, 0, 0.25], ["As", "8j", 0.1642, 0.5888, 0]], "relaxed_in": "r²SCAN+rVV10", "starting_structure": "a calculated one from the Alexandria database"}, "values": {"band_gap_eV": 1.0, "gap_type": "direct", "valence_top_at": "Γ", "conduction_bottom_at": "Γ", "least_direct_gap_eV": 1.0, "band_gap_with_spin_orbit_eV": 1.0}, "ground_state": {"method": "r²SCAN+rVV10", "program": "dft", "energy_above_hull_meV_per_atom": 39, "band_gap_eV": 0.63, "magnetic_order": "none"}, "notes_on_the_results": {"notes": ["The valence bands are as high at a point near k = (0, 0.33, 0), to within 0.01 eV.", "Spin–orbit coupling doesn't change the gap in r²SCAN on this structure, and so is taken not to change HSE06's."]}, "run_times": {"this_property": ["HSE06 single point with band energies (12 atoms, 32 k-points, bands at 4 k-points): 22 s on 16 vCPUs (Intel Xeon).", "r²SCAN single point, 2 runs (12 atoms): 9 s (24 k-points) and 21 s (120 k-points) on 4 vCPUs (Intel Xeon).", "r²SCAN single point with band energies (12 atoms, 72 k-points, bands at 54 k-points): 6 s on 16 vCPUs (AMD EPYC).", "r²SCAN single point with band energies, 2 runs (12 atoms, 72 k-points): 12 s (bands at 7 k-points) and 16 s (bands at 16 k-points) on 4 vCPUs (Intel Xeon).", "r²SCAN+SOC single point with band energies (12 atoms, 32 k-points, with a search for the band edges over many further k-points): 31 s on 16 vCPUs (Intel Xeon).", "Together these used 20 vCPU-minutes.", "Of these, the runs added for a study of the band edges with spin–orbit coupling (methods run: r²SCAN, r²SCAN+SOC) used 14 vCPU-minutes.", "A calculation may also rest on runs that weren't added for it."]}}